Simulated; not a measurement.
{"material": "amorphous SiO₂/largely crystalline HfO₂ with an oxide layer of 50% Ge and 50% La", "family": "dipole layers between amorphous silica and largely crystalline hafnia", "design": {"dopant": "Ge", "codopant": "La", "share": 50}, "added_cations_1e14_per_cm2": {"Ge": 3.63, "La": 3.63}, "method": "Learned potentials made this structure. NEP89 quenched the two films, and PET-MAD relaxed them, and then, with every mass set to 25 u, melted the middle of the stack at 5000 K, held it at 3200 K for 4.5 ps, cooled it to 1400 K in 9 ps and then to 100 K, and relaxed it. r²SCAN at 500 eV (PAW, Γ point, dipole correction) then relaxed it for up to 12 steps, towards 0.12 eV/Å. Atoms tagged 0 stayed where the potentials put them, and those tagged 2 moved as one body. The undoped stacks' and crystalline oxides' values were calculated beforehand in the DFT code, with the same PAW files. A threshold shift is the vacuum step of a blank, which is the same stack with a layer of HfO₂, less this stack's.", "check_against_measurements": "This method missed its check: for six elements, differences between mean shifts were 0.32 V off, where 0.25 was allowed and predicting no change gives 0.44. That supports a large change's direction, and not its size. The other quantities are unchecked. No measured shift was compared for Ge.", "limits": "There is no silicon channel, gate metal or fixed charge, and the layer was put at the interface by hand. The potentials have no explicit long-range electrostatics. PET-MAD's energies favour large dipoles more than r²SCAN's do, so it probably exaggerates differences between layers. The slab's free faces can set its gap. The melt's height is fixed by an assumed volume for each oxide, which the added thickness mostly repeats.", "note": "This is one small glass. Its step scatters from glass to glass by 0.6 to 1.2 V, depending on the layer, so only the mean of many is a prediction. A state's shares are as the DFT code divides it among the atoms, and another division would give other shares.", "zero_of_the_shifts": "The blank only adds HfO₂ to HfO₂, which should shift nothing, yet its vacuum step lies 0.26 ± 0.05 V from that of the stack with no layer, for an unknown cause. So the zero of these shifts is unsure by about that much, and those from the blank were mostly more negative than the measured ones.", "threshold_shift_of_all_cells_V": {"mean": -0.325, "standard_error": 0.071, "cells": 128, "mean_from_the_stack_with_no_layer": -0.06}, "r2SCAN": {"vacuum_step_hafnia_less_silica_eV": -1.443, "slab_gap_eV": 4.055, "highest_filled_state_shares": {"O": 0.95, "Si": 0.03, "Hf": 0.0, "Ge": 0.0, "La": 0.03}, "lowest_empty_state_shares": {"O": 0.52, "Si": 0.01, "Hf": 0.32, "Ge": 0.11, "La": 0.04}, "threshold_shift_V": 0.669, "largest_force_left_eV_per_angstrom": 0.086, "dopants": {"Ge": {"effective_coordination_number": 3.97, "oxygen_bond_angstrom": 1.748, "share_of_its_oxygens_on_Si": 0.4, "share_of_its_oxygens_on_Hf": 0.47}, "La": {"effective_coordination_number": 4.83, "oxygen_bond_angstrom": 2.402, "share_of_its_oxygens_on_Si": 0.35, "share_of_its_oxygens_on_Hf": 0.6}}, "Si_O_Si_bridges": 40, "oxygens_on_one_Si": 16, "O_O_bonds": 0}, "structure_from_the_learned_potentials": {"cell_angstrom": [10.5, 10.5, 29.0], "elements": "O O O O O O Si O O O O Si O Si O O O O O O Si Si O O O Si O O Si Si O O Si O O O Si Si O O O Si O Si O Si O O O O O Si Si Si O O Si Si O Si O Si O Si O O O Si O O O Si O O O Hf O O O Hf Hf Hf O O O Hf Hf O O O O O O O O O O O Hf O O Hf O Hf O Hf O O Hf Hf O O Hf O O Hf Hf Hf O O O O O Hf Hf Hf O O O O O O Hf O O O Hf Hf O O Hf Hf O O O Ge O O Ge O La O O O O O O O O Ge O La O Ge La La", "tags": "1000110101101101010001000110101111010011010010111001100011011011001000101211222212112122121222211111122121122121211221122221211112122112111222121111111111111111111111", "positions_angstrom": [[5.044, 2.855, 13.497], [0.661, 9.747, 8.022], [6.392, 0.08, 5.757], [7.056, 6.276, 7.646], [7.278, 2.787, 11.696], [6.763, 3.992, 9.418], [3.548, 4.322, 8.268], [9.901, 9.209, 12.18], [1.014, 5.761, 5.399], [2.488, 8.792, 10.194], [6.631, 0.221, 12.712], [2.032, 4.522, 5.698], [4.417, 7.264, 11.194], [6.595, 10.014, 9.655], [0.21, 8.219, 5.904], [8.681, 2.204, 9.349], [8.786, 9.761, 6.746], [3.57, 5.492, 9.363], [6.623, 9.384, 8.171], [3.448, 2.837, 8.916], [7.683, 5.137, 8.577], [5.311, 9.96, 13.351], [4.848, 4.446, 7.299], [6.923, 8.059, 5.821], [3.56, 4.6, 5.046], [10.138, 6.33, 9.393], [4.678, 4.59, 11.466], [0.083, 6.417, 7.81], [1.66, 9.969, 9.346], [8.781, 2.547, 7.771], [7.908, 9.421, 10.407], [2.36, 5.921, 11.735], [3.968, 8.8, 10.92], [4.021, 9.766, 12.272], [0.452, 0.403, 5.643], [2.438, 2.105, 15.229], [10.4, 6.648, 6.2], [6.131, 1.59, 6.324], [0.49, 5.233, 10.202], [8.145, 7.38, 12.105], [1.228, 3.154, 5.249], [1.078, 4.902, 11.711], [7.602, 1.926, 6.883], [0.953, 1.858, 6.21], [10.039, 7.806, 10.076], [5.069, 4.354, 5.692], [8.598, 5.87, 9.636], [5.193, 9.42, 10.122], [8.928, 9.248, 16.793], [2.431, 1.623, 6.819], [10.278, 2.245, 7.264], [0.065, 0.174, 11.998], [7.257, 2.558, 10.086], [3.51, 1.493, 8.011], [5.62, 2.829, 5.372], [5.017, 1.381, 7.477], [10.481, 9.328, 17.126], [5.184, 4.371, 12.987], [8.871, 6.285, 5.714], [3.74, 5.812, 10.937], [0.794, 0.274, 10.484], [7.275, 6.494, 6.055], [6.566, 5.126, 13.273], [8.944, 8.403, 11.152], [2.263, 4.556, 7.31], [8.531, 4.134, 7.639], [6.462, 1.144, 9.808], [10.399, 9.663, 6.576], [6.222, 5.468, 5.3], [3.064, 0.186, 8.821], [0.905, 8.405, 16.084], [7.186, 9.444, 6.636], [5.859, 6.404, 15.606], [3.991, 10.344, 23.942], [8.325, 6.884, 15.208], [9.236, 7.791, 19.734], [9.227, 2.698, 21.94], [7.487, 7.904, 23.896], [7.493, 10.347, 23.945], [5.738, 3.945, 23.524], [4.109, 0.13, 18.619], [7.49, 1.287, 22.419], [5.532, 9.344, 19.208], [2.646, 9.77, 19.635], [3.989, 2.652, 23.892], [8.433, 2.737, 16.361], [3.993, 6.532, 22.419], [9.24, 0.168, 22.131], [8.409, 1.182, 17.656], [3.988, 5.095, 23.95], [0.56, 1.528, 20.213], [2.233, 2.691, 21.939], [0.493, 5.091, 23.954], [9.235, 7.945, 21.939], [5.742, 0.169, 22.127], [9.082, 6.329, 18.263], [5.758, 0.852, 17.565], [3.079, 7.236, 15.214], [2.332, 2.573, 19.862], [5.924, 5.627, 18.523], [1.26, 5.52, 16.972], [5.743, 9.197, 23.517], [5.736, 2.695, 21.936], [2.942, 5.285, 18.219], [7.488, 5.096, 23.954], [9.126, 1.552, 19.542], [4.672, 0.38, 14.482], [0.483, 2.649, 23.895], [9.237, 3.946, 23.529], [5.78, 7.363, 19.585], [5.742, 5.416, 22.135], [4.045, 1.475, 20.206], [7.49, 6.535, 22.424], [3.835, 6.762, 20.181], [3.865, 4.688, 16.571], [2.244, 9.194, 23.517], [0.494, 6.529, 22.422], [7.288, 9.875, 17.926], [8.512, 9.71, 19.489], [2.249, 7.941, 21.932], [7.483, 2.653, 23.897], [3.997, 7.902, 23.89], [9.242, 5.419, 22.142], [2.113, 7.986, 19.837], [3.99, 1.283, 22.417], [10.257, 4.692, 18.042], [7.528, 6.847, 20.363], [0.35, 8.676, 18.598], [0.606, 0.294, 16.966], [0.499, 7.9, 23.889], [7.363, 1.529, 20.32], [2.242, 5.413, 22.132], [9.241, 9.198, 23.522], [2.694, 1.815, 17.924], [2.915, 7.362, 17.983], [0.491, 10.34, 23.948], [7.35, 5.95, 16.972], [7.065, 6.98, 13.695], [3.849, 3.944, 19.393], [2.238, 0.165, 22.128], [0.489, 1.281, 22.422], [2.239, 3.945, 23.524], [3.434, 9.787, 16.848], [5.743, 7.944, 21.932], [1.596, 3.393, 11.867], [4.227, 5.91, 15.348], [6.762, 3.681, 16.876], [3.99, 5.15, 13.837], [1.469, 1.758, 16.605], [1.171, 0.401, 13.112], [2.83, 1.775, 12.765], [1.384, 4.265, 19.205], [8.87, 3.433, 18.912], [5.795, 8.483, 13.751], [0.113, 2.858, 16.855], [7.892, 2.06, 14.564], [6.931, 7.844, 17.83], [0.463, 6.836, 20.316], [0.134, 5.377, 12.943], [2.639, 8.33, 16.496], [9.338, 1.227, 12.201], [0.056, 6.262, 14.917], [9.047, 4.706, 16.297], [7.76, 1.556, 12.865], [6.08, 3.364, 19.54], [4.831, 2.227, 15.774]]}, "structure_after_r2SCAN": {"cell_angstrom": [10.5, 10.5, 29.0], "elements": "O O O O O O Si O O O O Si O Si O O O O O O Si Si O O O Si O O Si Si O O Si O O O Si Si O O O Si O Si O Si O O O O O Si Si Si O O Si Si O Si O Si O Si O O O Si O O O Si O O O Hf O O O Hf Hf Hf O O O Hf Hf O O O O O O O O O O O Hf O O Hf O Hf O Hf O O Hf Hf O O Hf O O Hf Hf Hf O O O O O Hf Hf Hf O O O O O O Hf O O O Hf Hf O O Hf Hf O O O Ge O O Ge O La O O O O O O O O Ge O La O Ge La La", "tags": "1000110101101101010001000110101111010011010010111001100011011011001000101211222212112122121222211111122121122121211221122221211112122112111222121111111111111111111111", "positions_angstrom": [[5.126, 2.856, 13.348], [0.661, 9.747, 8.022], [6.392, 0.08, 5.757], [7.056, 6.276, 7.646], [7.312, 2.814, 11.659], [6.754, 3.995, 9.398], [3.548, 4.322, 8.268], [9.932, 9.231, 12.147], [1.014, 5.761, 5.399], [2.501, 8.798, 10.194], [6.676, 0.237, 12.64], [2.032, 4.522, 5.698], [4.401, 7.266, 11.215], [6.608, 10.03, 9.647], [0.21, 8.219, 5.904], [8.675, 2.194, 9.342], [8.786, 9.761, 6.746], [3.551, 5.522, 9.334], [6.623, 9.384, 8.171], [3.448, 2.837, 8.916], [7.683, 5.137, 8.577], [5.357, 10.009, 13.31], [4.848, 4.446, 7.299], [6.923, 8.059, 5.821], [3.56, 4.6, 5.046], [10.136, 6.328, 9.381], [4.684, 4.605, 11.392], [0.083, 6.417, 7.81], [1.665, 9.966, 9.339], [8.781, 2.547, 7.771], [7.964, 9.491, 10.358], [2.35, 5.886, 11.724], [3.98, 8.806, 10.92], [4.051, 9.79, 12.255], [0.452, 0.403, 5.643], [2.506, 2.229, 15.075], [10.4, 6.648, 6.2], [6.131, 1.59, 6.324], [0.497, 5.22, 10.157], [8.144, 7.429, 12.021], [1.228, 3.154, 5.249], [1.08, 4.848, 11.649], [7.602, 1.926, 6.883], [0.953, 1.858, 6.21], [10.062, 7.812, 10.05], [5.069, 4.354, 5.692], [8.599, 5.87, 9.635], [5.23, 9.392, 10.132], [8.956, 9.344, 16.615], [2.431, 1.623, 6.819], [10.278, 2.245, 7.264], [0.095, 0.197, 11.985], [7.252, 2.565, 10.061], [3.51, 1.493, 8.011], [5.62, 2.829, 5.372], [5.017, 1.381, 7.477], [10.512, 9.43, 16.924], [5.234, 4.387, 12.891], [8.871, 6.285, 5.714], [3.724, 5.823, 10.911], [0.816, 0.289, 10.469], [7.275, 6.494, 6.055], [6.593, 5.177, 13.168], [8.973, 8.451, 11.103], [2.263, 4.556, 7.31], [8.531, 4.134, 7.639], [6.435, 1.158, 9.802], [10.399, 9.663, 6.576], [6.222, 5.468, 5.3], [3.064, 0.186, 8.821], [0.942, 8.495, 15.898], [7.186, 9.444, 6.636], [5.895, 6.46, 15.501], [4.017, 10.494, 23.78], [8.367, 6.957, 15.097], [9.262, 7.907, 19.559], [9.253, 2.848, 21.778], [7.513, 8.054, 23.734], [7.519, 10.497, 23.782], [5.764, 4.095, 23.362], [4.131, 0.232, 18.456], [7.516, 1.437, 22.257], [5.553, 9.438, 18.999], [2.651, 9.91, 19.479], [4.014, 2.802, 23.729], [8.509, 2.834, 16.259], [4.019, 6.682, 22.256], [9.266, 0.318, 21.968], [8.454, 1.251, 17.498], [4.013, 5.245, 23.788], [0.589, 1.629, 20.064], [2.259, 2.841, 21.777], [0.519, 5.241, 23.792], [9.261, 8.095, 21.776], [5.768, 0.319, 21.965], [9.111, 6.395, 18.163], [5.782, 1.03, 17.461], [3.143, 7.316, 15.06], [2.361, 2.663, 19.705], [5.966, 5.734, 18.391], [1.303, 5.641, 16.889], [5.768, 9.347, 23.354], [5.762, 2.845, 21.774], [2.981, 5.419, 18.162], [7.514, 5.246, 23.792], [9.165, 1.589, 19.393], [4.741, 0.453, 14.428], [0.509, 2.799, 23.732], [9.263, 4.096, 23.366], [5.813, 7.468, 19.419], [5.768, 5.566, 21.972], [4.08, 1.573, 20.054], [7.516, 6.685, 22.262], [3.84, 6.867, 20.005], [3.901, 4.8, 16.522], [2.27, 9.344, 23.355], [0.52, 6.679, 22.26], [7.316, 9.984, 17.75], [8.543, 9.834, 19.314], [2.275, 8.091, 21.77], [7.508, 2.803, 23.735], [4.023, 8.052, 23.728], [9.267, 5.569, 21.98], [2.135, 8.129, 19.662], [4.016, 1.433, 22.254], [10.312, 4.784, 17.937], [7.557, 6.992, 20.215], [0.376, 8.793, 18.406], [0.64, 0.396, 16.755], [0.524, 8.05, 23.726], [7.404, 1.633, 20.171], [2.268, 5.563, 21.97], [9.267, 9.348, 23.36], [2.73, 1.908, 17.77], [2.959, 7.496, 17.821], [0.517, 10.49, 23.785], [7.415, 6.035, 16.842], [7.085, 7.03, 13.614], [3.882, 4.036, 19.282], [2.264, 0.315, 21.966], [0.515, 1.431, 22.259], [2.265, 4.095, 23.362], [3.458, 9.893, 16.686], [5.769, 8.094, 21.77], [1.619, 3.348, 11.755], [4.258, 5.972, 15.258], [6.821, 3.773, 16.748], [4.042, 5.102, 13.803], [1.525, 1.853, 16.432], [1.201, 0.419, 13.098], [2.883, 1.756, 12.663], [1.422, 4.37, 19.115], [8.923, 3.464, 18.704], [5.836, 8.54, 13.732], [0.186, 2.966, 16.708], [7.896, 2.103, 14.507], [7.016, 7.936, 17.705], [0.487, 6.979, 20.155], [0.123, 5.284, 12.88], [2.673, 8.431, 16.319], [9.371, 1.252, 12.177], [0.108, 6.293, 14.795], [9.109, 4.807, 16.19], [7.789, 1.582, 12.818], [6.105, 3.411, 19.322], [4.904, 2.37, 15.643]]}, "run_times": ["melt and quench of 2 cells with the learned potential PET-MAD, 64 runs (166 atoms): 2,904 to 7,029 s each on 4 vCPUs (AMD EPYC, Intel Xeon).", "r²SCAN relaxation, 128 runs (166 atoms): 100 to 1,535 s each on 16 vCPUs (AMD EPYC, Intel Xeon).", "HSE06 single point, 4 runs (166 atoms): 404 to 807 s each on 16 vCPUs (AMD EPYC, Intel Xeon)."]}